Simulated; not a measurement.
{"material": "amorphous Ti₀.₆La₀.₄O₁.₃₁N₀.₃₃ on 4H-SiC", "family": "amorphous insulators on GaN and silicon carbide", "design": {"channel": "4H-SiC", "host": "Ti", "guest": "La", "share": 0.4, "nitrogen": 0.2}, "what": "one periodic stack of amorphous Ti₀.₆La₀.₄O₁.₃₁N₀.₃₃ and 4H-SiC(0001), with two interfaces", "formula": "La14Ti21C120H24N14O54Si120", "method": "Quenched from the melt with the learned potential PET-MAD, and partly relaxed in r²SCAN with the channel's inner planes held. The barriers use this stack's line-up, HSE06 edges for the channel, and dielectric-dependent PBE0 edges for the vibrating glass. The channel is two mirrored halves, whose backs are capped with hydrogen and face each other across a gap.", "check_against_measurements": {"summary": "Barriers for holes were compared with 18 photoemission values from three groups, mostly of simple oxides on GaN. A change of insulator within one group's values was 0.63 eV off, against 1.03 eV for predicting no change, but among the metal oxides alone it was hardly better than predicting no change. Barriers for electrons failed the same check (1.6 eV off, no better than no change), and oxynitrides, the interface's own dipole and the other properties are unchecked.", "properties": {"barrier for holes": {"bar": "missed, with an error in a change of 0.63 eV, where 0.5 was allowed and predicting no change gives 1.03", "least_change_taken_as_resolved": "0.65 eV"}}, "failed": {"barrier for electrons": "an error in a change of 1.63 eV, against a bar of 0.50 and 1.60 for predicting no change"}}, "known_limit": "Against 12 measured cases on GaN and SiC, ten of this method's conduction edges were within about 0.8 eV, as often high as low. MgO's was about 3 eV too low, and that of an oxide of Al and Ti 1.5 eV too high. So a change in the barrier for electrons between insulators was no better than predicting none.", "caveats": ["By our own rule, a cell is partly crystallised if its cations' strongest Bragg peak is over half a perfect crystal's. Glassy ones have 0.15 to 0.4 of it, and some lie between.", "The hybrid's gaps of these glasses can miss those of real films by about 2 eV either way. Silica's is 9.9 eV against a measured 8.9 (Afanas'ev and Stesmans, 2000), and MgO's barriers on GaN are 2.3 eV for holes and 0.1 for electrons, against a measured 1.2 and 2.8 (Supardan and colleagues, 2019)."], "quench_ps": 13.8, "partly_crystallised": false, "strongest_bragg_peak_of_the_cations": 0.406, "barriers_ev": {"electrons": -0.619, "holes": 1.506}, "r2scan_gap_at_one_k_point_ev": 1.062, "largest_force_left_ev_angstrom": 0.261, "structure_from_learned_potential": {"lattice_angstrom": [[9.228, 5.328, 0.0], [-9.228, 5.328, 0.0], [0.0, 0.0, 44.59]], "sites_fractional": [["Si", 0.0055, 0.5026, 0.6135], ["Si", 0.1667, 0.8365, 0.6167], ["Si", 0.0046, 0.008, 0.6173], ["Si", 0.1707, 0.3386, 0.6137], ["Si", 0.3365, 0.6736, 0.6123], ["Si", 0.3371, 0.1719, 0.6136], ["Si", 0.5016, 0.5031, 0.6137], ["Si", 0.6678, 0.8372, 0.6148], ["Si", 0.4999, 0.01, 0.6167], ["Si", 0.673, 0.3387, 0.6137], ["Si", 0.8331, 0.6735, 0.6139], ["Si", 0.8355, 0.1702, 0.6143], ["C", 0.1695, 0.6724, 0.6003], ["C", 0.3313, 0.0025, 0.6007], ["C", 0.1697, 0.1715, 0.6007], ["C", 0.3355, 0.5043, 0.5999], ["C", 0.5033, 0.8412, 0.601], ["C", 0.5044, 0.3377, 0.5999], ["C", 0.6661, 0.6701, 0.5999], ["C", 0.8359, 0.0027, 0.6014], ["C", 0.6703, 0.1713, 0.6006], ["C", 0.8381, 0.5068, 0.6005], ["C", 0.0018, 0.8395, 0.6017], ["C", 0.003, 0.335, 0.5997], ["Si", 0.1671, 0.6683, 0.5581], ["Si", 0.3326, 0.9999, 0.5586], ["Si", 0.1665, 0.1668, 0.5583], ["Si", 0.3335, 0.5003, 0.5577], ["Si", 0.5008, 0.8353, 0.5584], ["Si", 0.5008, 0.3338, 0.5579], ["Si", 0.6665, 0.6673, 0.5579], ["Si", 0.8339, 0.0002, 0.5587], ["Si", 0.667, 0.167, 0.5584], ["Si", 0.8341, 0.5012, 0.5581], ["Si", 0.0007, 0.835, 0.5589], ["Si", 0.0003, 0.3332, 0.5578], ["C", 0.1667, 0.5, 0.5441], ["C", 0.3333, 0.8333, 0.5441], ["C", 0.1667, 1.0, 0.5441], ["C", 0.3333, 0.3333, 0.5441], ["C", 0.5, 0.6667, 0.5441], ["C", 0.5, 0.1667, 0.5441], ["C", 0.6667, 0.5, 0.5441], ["C", 0.8333, 0.8333, 0.5441], ["C", 0.6667, 1.0, 0.5441], ["C", 0.8333, 0.3333, 0.5441], ["C", 0.0, 0.6667, 0.5441], ["C", 0.0, 0.1667, 0.5441], ["Si", 0.1667, 0.5, 0.5016], ["Si", 0.3333, 0.8333, 0.5016], ["Si", 0.1667, 1.0, 0.5016], ["Si", 0.3333, 0.3333, 0.5016], ["Si", 0.5, 0.6667, 0.5016], ["Si", 0.5, 0.1667, 0.5016], ["Si", 0.6667, 0.5, 0.5016], ["Si", 0.8333, 0.8333, 0.5016], ["Si", 0.6667, 1.0, 0.5016], ["Si", 0.8333, 0.3333, 0.5016], ["Si", 0.0, 0.6667, 0.5016], ["Si", 0.0, 0.1667, 0.5016], ["C", 0.1667, 0.6667, 0.4875], ["C", 0.3333, 0.0, 0.4875], ["C", 0.1667, 0.1667, 0.4875], ["C", 0.3333, 0.5, 0.4875], ["C", 0.5, 0.8333, 0.4875], ["C", 0.5, 0.3333, 0.4875], ["C", 0.6667, 0.6667, 0.4875], ["C", 0.8333, 0.0, 0.4875], ["C", 0.6667, 0.1667, 0.4875], ["C", 0.8333, 0.5, 0.4875], ["C", 0.0, 0.8333, 0.4875], ["C", 0.0, 0.3333, 0.4875], ["Si", 0.1667, 0.6667, 0.4452], ["Si", 0.3333, 0.0, 0.4452], ["Si", 0.1667, 0.1667, 0.4452], ["Si", 0.3333, 0.5, 0.4452], ["Si", 0.5, 0.8333, 0.4452], ["Si", 0.5, 0.3333, 0.4452], ["Si", 0.6667, 0.6667, 0.4452], ["Si", 0.8333, 0.0, 0.4452], ["Si", 0.6667, 0.1667, 0.4452], ["Si", 0.8333, 0.5, 0.4452], ["Si", 0.0, 0.8333, 0.4452], ["Si", 0.0, 0.3333, 0.4452], ["C", 1.0, 0.5, 0.4312], ["C", 0.1667, 0.8333, 0.4312], ["C", 0.0, 0.0, 0.4312], ["C", 0.1667, 0.3333, 0.4312], ["C", 0.3333, 0.6667, 0.4312], ["C", 0.3333, 0.1667, 0.4312], ["C", 0.5, 0.5, 0.4312], ["C", 0.6667, 0.8333, 0.4312], ["C", 0.5, 1.0, 0.4312], ["C", 0.6667, 0.3333, 0.4312], ["C", 0.8333, 0.6667, 0.4312], ["C", 0.8333, 0.1667, 0.4312], ["Si", 1.0, 0.5, 0.3887], ["Si", 0.1667, 0.8333, 0.3887], ["Si", 0.0, 0.0, 0.3887], ["Si", 0.1667, 0.3333, 0.3887], ["Si", 0.3333, 0.6667, 0.3887], ["Si", 0.3333, 0.1667, 0.3887], ["Si", 0.5, 0.5, 0.3887], ["Si", 0.6667, 0.8333, 0.3887], ["Si", 0.5, 1.0, 0.3887], ["Si", 0.6667, 0.3333, 0.3887], ["Si", 0.8333, 0.6667, 0.3887], ["Si", 0.8333, 0.1667, 0.3887], ["C", 0.1667, 0.6667, 0.3746], ["C", 0.3333, 0.0, 0.3746], ["C", 0.1667, 0.1667, 0.3746], ["C", 0.3333, 0.5, 0.3746], ["C", 0.5, 0.8333, 0.3746], ["C", 0.5, 0.3333, 0.3746], ["C", 0.6667, 0.6667, 0.3746], ["C", 0.8333, 0.0, 0.3746], ["C", 0.6667, 0.1667, 0.3746], ["C", 0.8333, 0.5, 0.3746], ["C", 0.0, 0.8333, 0.3746], ["C", 0.0, 0.3333, 0.3746], ["H", 0.1667, 0.6667, 0.3506], ["H", 0.3333, 0.0, 0.3506], ["H", 0.1667, 0.1667, 0.3506], ["H", 0.3333, 0.5, 0.3506], ["H", 0.5, 0.8333, 0.3506], ["H", 0.5, 0.3333, 0.3506], ["H", 0.6667, 0.6667, 0.3506], ["H", 0.8333, 0.0, 0.3506], ["H", 0.6667, 0.1667, 0.3506], ["H", 0.8333, 0.5, 0.3506], ["H", 0.0, 0.8333, 0.3506], ["H", 0.0, 0.3333, 0.3506], ["Si", 0.995, 0.4992, 0.9972], ["Si", 0.167, 0.8328, 0.0014], ["Si", 0.0074, 0.0048, 0.9996], ["Si", 0.1703, 0.3395, 0.9974], ["Si", 0.3295, 0.6693, 0.0001], ["Si", 0.335, 0.1655, 0.9996], ["Si", 0.5044, 0.4988, 0.9997], ["Si", 0.6596, 0.8269, 0.0001], ["Si", 0.4997, 0.9992, 0.0004], ["Si", 0.6652, 0.3316, 0.0006], ["Si", 0.8337, 0.6715, 0.9985], ["Si", 0.8331, 0.1618, 0.9985], ["C", 0.1608, 0.6635, 0.014], ["C", 0.3335, 0.9997, 0.0145], ["C", 0.1705, 0.1715, 0.0134], ["C", 0.3364, 0.5032, 0.013], ["C", 0.4981, 0.8338, 0.0146], ["C", 0.499, 0.3306, 0.0145], ["C", 0.6673, 0.6662, 0.0143], ["C", 0.8335, 0.9961, 0.0128], ["C", 0.6682, 0.1654, 0.0136], ["C", 0.8317, 0.5017, 0.0129], ["C", 0.0015, 0.8356, 0.0138], ["C", 0.9992, 0.3334, 0.0119], ["Si", 0.165, 0.6654, 0.0563], ["Si", 0.3334, 0.0002, 0.0567], ["Si", 0.1676, 0.168, 0.056], ["Si", 0.3337, 0.5003, 0.0558], ["Si", 0.4997, 0.8334, 0.0566], ["Si", 0.4995, 0.3328, 0.0566], ["Si", 0.6669, 0.6665, 0.0564], ["Si", 0.8335, 0.9994, 0.0559], ["Si", 0.6672, 0.1664, 0.0563], ["Si", 0.8333, 0.5006, 0.0558], ["Si", 0.9999, 0.8337, 0.0563], ["Si", 0.0, 0.3336, 0.0553], ["C", 0.1667, 0.5, 0.0705], ["C", 0.3333, 0.8333, 0.0705], ["C", 0.1667, 1.0, 0.0705], ["C", 0.3333, 0.3333, 0.0705], ["C", 0.5, 0.6667, 0.0705], ["C", 0.5, 0.1667, 0.0705], ["C", 0.6667, 0.5, 0.0705], ["C", 0.8333, 0.8333, 0.0705], ["C", 0.6667, 1.0, 0.0705], ["C", 0.8333, 0.3333, 0.0705], ["C", 0.0, 0.6667, 0.0705], ["C", 0.0, 0.1667, 0.0705], ["Si", 0.1667, 0.5, 0.1129], ["Si", 0.3333, 0.8333, 0.1129], ["Si", 0.1667, 1.0, 0.1129], ["Si", 0.3333, 0.3333, 0.1129], ["Si", 0.5, 0.6667, 0.1129], ["Si", 0.5, 0.1667, 0.1129], ["Si", 0.6667, 0.5, 0.1129], ["Si", 0.8333, 0.8333, 0.1129], ["Si", 0.6667, 1.0, 0.1129], ["Si", 0.8333, 0.3333, 0.1129], ["Si", 0.0, 0.6667, 0.1129], ["Si", 0.0, 0.1667, 0.1129], ["C", 0.1667, 0.6667, 0.1271], ["C", 0.3333, 0.0, 0.1271], ["C", 0.1667, 0.1667, 0.1271], ["C", 0.3333, 0.5, 0.1271], ["C", 0.5, 0.8333, 0.1271], ["C", 0.5, 0.3333, 0.1271], ["C", 0.6667, 0.6667, 0.1271], ["C", 0.8333, 0.0, 0.1271], ["C", 0.6667, 0.1667, 0.1271], ["C", 0.8333, 0.5, 0.1271], ["C", 0.0, 0.8333, 0.1271], ["C", 0.0, 0.3333, 0.1271], ["Si", 0.1667, 0.6667, 0.1694], ["Si", 0.3333, 0.0, 0.1694], ["Si", 0.1667, 0.1667, 0.1694], ["Si", 0.3333, 0.5, 0.1694], ["Si", 0.5, 0.8333, 0.1694], ["Si", 0.5, 0.3333, 0.1694], ["Si", 0.6667, 0.6667, 0.1694], ["Si", 0.8333, 0.0, 0.1694], ["Si", 0.6667, 0.1667, 0.1694], ["Si", 0.8333, 0.5, 0.1694], ["Si", 0.0, 0.8333, 0.1694], ["Si", 0.0, 0.3333, 0.1694], ["C", 1.0, 0.5, 0.1834], ["C", 0.1667, 0.8333, 0.1834], ["C", 0.0, 0.0, 0.1834], ["C", 0.1667, 0.3333, 0.1834], ["C", 0.3333, 0.6667, 0.1834], ["C", 0.3333, 0.1667, 0.1834], ["C", 0.5, 0.5, 0.1834], ["C", 0.6667, 0.8333, 0.1834], ["C", 0.5, 1.0, 0.1834], ["C", 0.6667, 0.3333, 0.1834], ["C", 0.8333, 0.6667, 0.1834], ["C", 0.8333, 0.1667, 0.1834], ["Si", 1.0, 0.5, 0.2259], ["Si", 0.1667, 0.8333, 0.2259], ["Si", 0.0, 0.0, 0.2259], ["Si", 0.1667, 0.3333, 0.2259], ["Si", 0.3333, 0.6667, 0.2259], ["Si", 0.3333, 0.1667, 0.2259], ["Si", 0.5, 0.5, 0.2259], ["Si", 0.6667, 0.8333, 0.2259], ["Si", 0.5, 1.0, 0.2259], ["Si", 0.6667, 0.3333, 0.2259], ["Si", 0.8333, 0.6667, 0.2259], ["Si", 0.8333, 0.1667, 0.2259], ["C", 0.1667, 0.6667, 0.24], ["C", 0.3333, 0.0, 0.24], ["C", 0.1667, 0.1667, 0.24], ["C", 0.3333, 0.5, 0.24], ["C", 0.5, 0.8333, 0.24], ["C", 0.5, 0.3333, 0.24], ["C", 0.6667, 0.6667, 0.24], ["C", 0.8333, 0.0, 0.24], ["C", 0.6667, 0.1667, 0.24], ["C", 0.8333, 0.5, 0.24], ["C", 0.0, 0.8333, 0.24], ["C", 0.0, 0.3333, 0.24], ["H", 0.1667, 0.6667, 0.264], ["H", 0.3333, 0.0, 0.264], ["H", 0.1667, 0.1667, 0.264], ["H", 0.3333, 0.5, 0.264], ["H", 0.5, 0.8333, 0.264], ["H", 0.5, 0.3333, 0.264], ["H", 0.6667, 0.6667, 0.264], ["H", 0.8333, 0.0, 0.264], ["H", 0.6667, 0.1667, 0.264], ["H", 0.8333, 0.5, 0.264], ["H", 0.0, 0.8333, 0.264], ["H", 0.0, 0.3333, 0.264], ["O", 0.6281, 0.3641, 0.9063], ["O", 0.3197, 0.6798, 0.9642], ["O", 0.7344, 0.1061, 0.8849], ["La", 0.9334, 0.5836, 0.6836], ["Ti", 0.3479, 0.5313, 0.6725], ["Ti", 0.3312, 0.9854, 0.9422], ["O", 0.6461, 0.8124, 0.8391], ["O", 0.3241, 0.8994, 0.7298], ["O", 0.2242, 0.5113, 0.7043], ["O", 0.0812, 0.0239, 0.7355], ["O", 0.6044, 0.8137, 0.9009], ["N", 0.4925, 0.0244, 0.6536], ["O", 0.9081, 0.1068, 0.8314], ["O", 0.3497, 0.1923, 0.6504], ["O", 0.426, 0.2903, 0.795], ["O", 0.5881, 0.2047, 0.834], ["Ti", 0.2663, 0.8422, 0.8786], ["O", 0.979, 0.5016, 0.9602], ["La", 0.8245, 0.9447, 0.9317], ["O", 0.3422, 0.8359, 0.7901], ["O", 0.1764, 0.8397, 0.9637], ["N", 0.8029, 0.5877, 0.7511], ["O", 0.6388, 0.8096, 0.9637], ["O", 0.8574, 0.9272, 0.7696], ["Ti", 0.1815, 0.2016, 0.9393], ["O", 0.7084, 0.5736, 0.8481], ["O", 0.6764, 0.3505, 0.6506], ["N", 0.1081, 0.5672, 0.7626], ["N", 0.4229, 0.8599, 0.851], ["O", 0.619, 0.9237, 0.7929], ["O", 0.9197, 0.409, 0.7204], ["O", 0.8476, 0.4462, 0.8035], ["La", 0.9459, 0.676, 0.8251], ["O", 0.0962, 0.4585, 0.8315], ["O", 0.3403, 0.6665, 0.6499], ["Ti", 0.4661, 0.7888, 0.8171], ["N", 0.3812, 0.5865, 0.7997], ["La", 0.0699, 0.0265, 0.8649], ["N", 0.1772, 0.3413, 0.7676], ["O", 0.0467, 0.1542, 0.9066], ["O", 0.2384, 0.2604, 0.8532], ["Ti", 0.21, 0.7827, 0.7599], ["Ti", 0.9562, 0.8255, 0.7439], ["Ti", 0.3803, 0.4172, 0.7803], ["Ti", 0.0068, 0.1404, 0.755], ["O", 0.8528, 0.1778, 0.6512], ["Ti", 0.8045, 0.9439, 0.8122], ["O", 0.6537, 0.3204, 0.9638], ["N", 0.1811, 0.3459, 0.9588], ["O", 0.014, 0.4979, 0.6492], ["La", 0.4327, 0.6124, 0.9338], ["O", 0.6592, 0.0029, 0.7245], ["N", 0.5244, 0.4933, 0.9614], ["O", 0.8185, 0.6802, 0.6507], ["La", 0.9942, 0.685, 0.9273], ["O", 0.9504, 0.3973, 0.886], ["O", 0.1861, 0.9271, 0.9082], ["O", 0.4385, 0.9743, 0.905], ["N", 0.9866, 0.2064, 0.7161], ["Ti", 0.7876, 0.1959, 0.7327], ["O", 0.7911, 0.7935, 0.712], ["Ti", 0.1751, 0.4927, 0.795], ["O", 0.5054, 0.5085, 0.7498], ["Ti", 0.6709, 0.6987, 0.869], ["La", 0.8335, 0.2785, 0.8426], ["O", 0.1981, 0.6692, 0.8944], ["N", 0.8728, 0.2027, 0.7679], ["La", 0.5151, 0.126, 0.7892], ["La", 0.2168, 0.0144, 0.6908], ["O", 0.1549, 0.8289, 0.6534], ["Ti", 0.5187, 0.3403, 0.6707], ["N", 0.3403, 0.1561, 0.9591], ["La", 0.4894, 0.3416, 0.8619], ["Ti", 0.095, 0.416, 0.7326], ["Ti", 0.8634, 0.4595, 0.7631], ["La", 0.6183, 0.7852, 0.7479], ["O", 0.4858, 0.9973, 0.9633], ["O", 0.0511, 0.7816, 0.7164], ["O", 0.3498, 0.3179, 0.9135], ["Ti", 0.6846, 0.6967, 0.6787], ["O", 0.5076, 0.6648, 0.6978], ["O", 0.6667, 0.8252, 0.6518], ["O", 0.1778, 0.349, 0.6518], ["O", 0.8246, 0.1441, 0.9617], ["O", 0.909, 0.8651, 0.8256], ["La", 0.1792, 0.4155, 0.8784], ["Ti", 0.51, 0.342, 0.94], ["O", 0.0682, 0.8148, 0.7764], ["O", 0.0292, 0.0221, 0.9625], ["Ti", 0.0039, 0.1865, 0.6719], ["O", 0.4466, 0.2674, 0.7071], ["N", 0.6746, 0.2961, 0.7489], ["Ti", 0.622, 0.4344, 0.7344], ["N", 0.4933, 0.4976, 0.6531], ["O", 0.674, 0.5105, 0.6955], ["O", 0.8486, 0.6952, 0.962], ["La", 0.4708, 0.8823, 0.6882], ["O", 0.4847, 0.5571, 0.8777], ["Ti", 0.5657, 0.9417, 0.8827], ["O", 0.8471, 0.7936, 0.8915], ["O", 0.146, 0.8523, 0.8504], ["N", 0.023, 0.0405, 0.6558], ["La", 0.7999, 0.2908, 0.9267]]}, "structure_after_r2scan": {"lattice_angstrom": [[9.228, 5.328, 0.0], [-9.228, 5.328, 0.0], [0.0, 0.0, 44.59]], "sites_fractional": [["Si", 0.0033, 0.5, 0.6142], ["Si", 0.1649, 0.8328, 0.6167], ["Si", 0.0028, 0.0042, 0.6169], ["Si", 0.1679, 0.3351, 0.6134], ["Si", 0.3345, 0.6698, 0.6129], ["Si", 0.3336, 0.1681, 0.6133], ["Si", 0.5003, 0.4993, 0.6137], ["Si", 0.6666, 0.8333, 0.6151], ["Si", 0.4977, 0.0064, 0.6177], ["Si", 0.672, 0.3354, 0.6136], ["Si", 0.8317, 0.6688, 0.614], ["Si", 0.8337, 0.167, 0.6143], ["C", 0.168, 0.6691, 0.6007], ["C", 0.3301, 0.9997, 0.601], ["C", 0.1673, 0.1686, 0.6004], ["C", 0.3341, 0.5016, 0.6002], ["C", 0.5017, 0.8378, 0.6017], ["C", 0.5026, 0.334, 0.6001], ["C", 0.6653, 0.6669, 0.6002], ["C", 0.8339, 0.9996, 0.6015], ["C", 0.668, 0.1676, 0.601], ["C", 0.8366, 0.5035, 0.6006], ["C", 0.0, 0.8357, 0.6019], ["C", 0.0008, 0.3328, 0.6], ["Si", 0.1669, 0.6677, 0.5582], ["Si", 0.3325, 0.9993, 0.5587], ["Si", 0.1661, 0.1663, 0.5581], ["Si", 0.3333, 0.5, 0.5577], ["Si", 0.5005, 0.8349, 0.5587], ["Si", 0.5006, 0.3334, 0.5578], ["Si", 0.6662, 0.6667, 0.5579], ["Si", 0.8335, 0.9995, 0.5587], ["Si", 0.6666, 0.1663, 0.5585], ["Si", 0.834, 0.5007, 0.5581], ["Si", 0.0003, 0.8343, 0.5588], ["Si", 1.0, 0.333, 0.5579], ["C", 0.1667, 0.5, 0.5441], ["C", 0.3333, 0.8333, 0.5441], ["C", 0.1667, 1.0, 0.5441], ["C", 0.3333, 0.3333, 0.5441], ["C", 0.5, 0.6667, 0.5441], ["C", 0.5, 0.1667, 0.5441], ["C", 0.6667, 0.5, 0.5441], ["C", 0.8333, 0.8333, 0.5441], ["C", 0.6667, 1.0, 0.5441], ["C", 0.8333, 0.3333, 0.5441], ["C", 0.0, 0.6667, 0.5441], ["C", 0.0, 0.1667, 0.5441], ["Si", 0.1667, 0.5, 0.5016], ["Si", 0.3333, 0.8333, 0.5016], ["Si", 0.1667, 1.0, 0.5016], ["Si", 0.3333, 0.3333, 0.5016], ["Si", 0.5, 0.6667, 0.5016], ["Si", 0.5, 0.1667, 0.5016], ["Si", 0.6667, 0.5, 0.5016], ["Si", 0.8333, 0.8333, 0.5016], ["Si", 0.6667, 1.0, 0.5016], ["Si", 0.8333, 0.3333, 0.5016], ["Si", 0.0, 0.6667, 0.5016], ["Si", 0.0, 0.1667, 0.5016], ["C", 0.1667, 0.6667, 0.4875], ["C", 0.3333, 0.0, 0.4875], ["C", 0.1667, 0.1667, 0.4875], ["C", 0.3333, 0.5, 0.4875], ["C", 0.5, 0.8333, 0.4875], ["C", 0.5, 0.3333, 0.4875], ["C", 0.6667, 0.6667, 0.4875], ["C", 0.8333, 0.0, 0.4875], ["C", 0.6667, 0.1667, 0.4875], ["C", 0.8333, 0.5, 0.4875], ["C", 0.0, 0.8333, 0.4875], ["C", 0.0, 0.3333, 0.4875], ["Si", 0.1667, 0.6667, 0.4452], ["Si", 0.3333, 0.0, 0.4452], ["Si", 0.1667, 0.1667, 0.4452], ["Si", 0.3333, 0.5, 0.4452], ["Si", 0.5, 0.8333, 0.4452], ["Si", 0.5, 0.3333, 0.4452], ["Si", 0.6667, 0.6667, 0.4452], ["Si", 0.8333, 0.0, 0.4452], ["Si", 0.6667, 0.1667, 0.4452], ["Si", 0.8333, 0.5, 0.4452], ["Si", 0.0, 0.8333, 0.4452], ["Si", 0.0, 0.3333, 0.4452], ["C", 1.0, 0.5, 0.4312], ["C", 0.1667, 0.8333, 0.4312], ["C", 0.0, 0.0, 0.4312], ["C", 0.1667, 0.3333, 0.4312], ["C", 0.3333, 0.6667, 0.4312], ["C", 0.3333, 0.1667, 0.4312], ["C", 0.5, 0.5, 0.4312], ["C", 0.6667, 0.8333, 0.4312], ["C", 0.5, 1.0, 0.4312], ["C", 0.6667, 0.3333, 0.4312], ["C", 0.8333, 0.6667, 0.4312], ["C", 0.8333, 0.1667, 0.4312], ["Si", 1.0, 0.5, 0.3887], ["Si", 0.1667, 0.8333, 0.3887], ["Si", 0.0, 0.0, 0.3887], ["Si", 0.1667, 0.3333, 0.3887], ["Si", 0.3333, 0.6667, 0.3887], ["Si", 0.3333, 0.1667, 0.3887], ["Si", 0.5, 0.5, 0.3887], ["Si", 0.6667, 0.8333, 0.3887], ["Si", 0.5, 1.0, 0.3887], ["Si", 0.6667, 0.3333, 0.3887], ["Si", 0.8333, 0.6667, 0.3887], ["Si", 0.8333, 0.1667, 0.3887], ["C", 0.1667, 0.6667, 0.3746], ["C", 0.3333, 0.0, 0.3746], ["C", 0.1667, 0.1667, 0.3746], ["C", 0.3333, 0.5, 0.3746], ["C", 0.5, 0.8333, 0.3746], ["C", 0.5, 0.3333, 0.3746], ["C", 0.6667, 0.6667, 0.3746], ["C", 0.8333, 0.0, 0.3746], ["C", 0.6667, 0.1667, 0.3746], ["C", 0.8333, 0.5, 0.3746], ["C", 0.0, 0.8333, 0.3746], ["C", 0.0, 0.3333, 0.3746], ["H", 0.1667, 0.6667, 0.3506], ["H", 0.3333, 0.0, 0.3506], ["H", 0.1667, 0.1667, 0.3506], ["H", 0.3333, 0.5, 0.3506], ["H", 0.5, 0.8333, 0.3506], ["H", 0.5, 0.3333, 0.3506], ["H", 0.6667, 0.6667, 0.3506], ["H", 0.8333, 0.0, 0.3506], ["H", 0.6667, 0.1667, 0.3506], ["H", 0.8333, 0.5, 0.3506], ["H", 0.0, 0.8333, 0.3506], ["H", 0.0, 0.3333, 0.3506], ["Si", 0.9945, 0.4981, 0.9977], ["Si", 0.1664, 0.8313, 0.002], ["Si", 0.0045, 0.0018, 0.9997], ["Si", 0.1688, 0.3364, 0.9979], ["Si", 0.329, 0.6673, 0.0006], ["Si", 0.3336, 0.1632, 0.0001], ["Si", 0.503, 0.4974, 0.9997], ["Si", 0.6594, 0.8261, 0.0001], ["Si", 0.4987, 0.9976, 0.0008], ["Si", 0.6643, 0.3303, 0.0009], ["Si", 0.8329, 0.6691, 0.9993], ["Si", 0.8315, 0.1612, 0.9989], ["C", 0.1607, 0.6624, 0.0142], ["C", 0.3327, 0.9981, 0.0149], ["C", 0.1687, 0.1685, 0.0135], ["C", 0.3349, 0.501, 0.0133], ["C", 0.4978, 0.8324, 0.0147], ["C", 0.4982, 0.3294, 0.0146], ["C", 0.6664, 0.665, 0.0143], ["C", 0.8324, 0.9954, 0.0129], ["C", 0.667, 0.1643, 0.0138], ["C", 0.8309, 0.4999, 0.0133], ["C", 0.0008, 0.8341, 0.014], ["C", 0.9985, 0.3322, 0.0121], ["Si", 0.1649, 0.6652, 0.0564], ["Si", 0.3333, 0.9999, 0.0569], ["Si", 0.1673, 0.1674, 0.0561], ["Si", 0.3336, 0.5, 0.0559], ["Si", 0.4997, 0.8332, 0.0566], ["Si", 0.4992, 0.3326, 0.0566], ["Si", 0.6665, 0.6661, 0.0564], ["Si", 0.8332, 0.999, 0.0559], ["Si", 0.6669, 0.1661, 0.0563], ["Si", 0.833, 0.5002, 0.0559], ["Si", 0.9999, 0.8335, 0.0564], ["Si", 0.9998, 0.3334, 0.0554], ["C", 0.1667, 0.5, 0.0705], ["C", 0.3333, 0.8333, 0.0705], ["C", 0.1667, 1.0, 0.0705], ["C", 0.3333, 0.3333, 0.0705], ["C", 0.5, 0.6667, 0.0705], ["C", 0.5, 0.1667, 0.0705], ["C", 0.6667, 0.5, 0.0705], ["C", 0.8333, 0.8333, 0.0705], ["C", 0.6667, 1.0, 0.0705], ["C", 0.8333, 0.3333, 0.0705], ["C", 0.0, 0.6667, 0.0705], ["C", 0.0, 0.1667, 0.0705], ["Si", 0.1667, 0.5, 0.1129], ["Si", 0.3333, 0.8333, 0.1129], ["Si", 0.1667, 1.0, 0.1129], ["Si", 0.3333, 0.3333, 0.1129], ["Si", 0.5, 0.6667, 0.1129], ["Si", 0.5, 0.1667, 0.1129], ["Si", 0.6667, 0.5, 0.1129], ["Si", 0.8333, 0.8333, 0.1129], ["Si", 0.6667, 1.0, 0.1129], ["Si", 0.8333, 0.3333, 0.1129], ["Si", 0.0, 0.6667, 0.1129], ["Si", 0.0, 0.1667, 0.1129], ["C", 0.1667, 0.6667, 0.1271], ["C", 0.3333, 0.0, 0.1271], ["C", 0.1667, 0.1667, 0.1271], ["C", 0.3333, 0.5, 0.1271], ["C", 0.5, 0.8333, 0.1271], ["C", 0.5, 0.3333, 0.1271], ["C", 0.6667, 0.6667, 0.1271], ["C", 0.8333, 0.0, 0.1271], ["C", 0.6667, 0.1667, 0.1271], ["C", 0.8333, 0.5, 0.1271], ["C", 0.0, 0.8333, 0.1271], ["C", 0.0, 0.3333, 0.1271], ["Si", 0.1667, 0.6667, 0.1694], ["Si", 0.3333, 0.0, 0.1694], ["Si", 0.1667, 0.1667, 0.1694], ["Si", 0.3333, 0.5, 0.1694], ["Si", 0.5, 0.8333, 0.1694], ["Si", 0.5, 0.3333, 0.1694], ["Si", 0.6667, 0.6667, 0.1694], ["Si", 0.8333, 0.0, 0.1694], ["Si", 0.6667, 0.1667, 0.1694], ["Si", 0.8333, 0.5, 0.1694], ["Si", 0.0, 0.8333, 0.1694], ["Si", 0.0, 0.3333, 0.1694], ["C", 1.0, 0.5, 0.1834], ["C", 0.1667, 0.8333, 0.1834], ["C", 0.0, 0.0, 0.1834], ["C", 0.1667, 0.3333, 0.1834], ["C", 0.3333, 0.6667, 0.1834], ["C", 0.3333, 0.1667, 0.1834], ["C", 0.5, 0.5, 0.1834], ["C", 0.6667, 0.8333, 0.1834], ["C", 0.5, 1.0, 0.1834], ["C", 0.6667, 0.3333, 0.1834], ["C", 0.8333, 0.6667, 0.1834], ["C", 0.8333, 0.1667, 0.1834], ["Si", 1.0, 0.5, 0.2259], ["Si", 0.1667, 0.8333, 0.2259], ["Si", 0.0, 0.0, 0.2259], ["Si", 0.1667, 0.3333, 0.2259], ["Si", 0.3333, 0.6667, 0.2259], ["Si", 0.3333, 0.1667, 0.2259], ["Si", 0.5, 0.5, 0.2259], ["Si", 0.6667, 0.8333, 0.2259], ["Si", 0.5, 1.0, 0.2259], ["Si", 0.6667, 0.3333, 0.2259], ["Si", 0.8333, 0.6667, 0.2259], ["Si", 0.8333, 0.1667, 0.2259], ["C", 0.1667, 0.6667, 0.24], ["C", 0.3333, 0.0, 0.24], ["C", 0.1667, 0.1667, 0.24], ["C", 0.3333, 0.5, 0.24], ["C", 0.5, 0.8333, 0.24], ["C", 0.5, 0.3333, 0.24], ["C", 0.6667, 0.6667, 0.24], ["C", 0.8333, 0.0, 0.24], ["C", 0.6667, 0.1667, 0.24], ["C", 0.8333, 0.5, 0.24], ["C", 0.0, 0.8333, 0.24], ["C", 0.0, 0.3333, 0.24], ["H", 0.1667, 0.6667, 0.264], ["H", 0.3333, 0.0, 0.264], ["H", 0.1667, 0.1667, 0.264], ["H", 0.3333, 0.5, 0.264], ["H", 0.5, 0.8333, 0.264], ["H", 0.5, 0.3333, 0.264], ["H", 0.6667, 0.6667, 0.264], ["H", 0.8333, 0.0, 0.264], ["H", 0.6667, 0.1667, 0.264], ["H", 0.8333, 0.5, 0.264], ["H", 0.0, 0.8333, 0.264], ["H", 0.0, 0.3333, 0.264], ["O", 0.6194, 0.3457, 0.9068], ["O", 0.3196, 0.6762, 0.9647], ["O", 0.7385, 0.1013, 0.8884], ["La", 0.9189, 0.5652, 0.6854], ["Ti", 0.345, 0.52, 0.6719], ["Ti", 0.3303, 0.9804, 0.9422], ["O", 0.6407, 0.7811, 0.8376], ["O", 0.3436, 0.8794, 0.7392], ["O", 0.2263, 0.4853, 0.7051], ["O", 0.0711, 0.9972, 0.7352], ["O", 0.6055, 0.81, 0.8994], ["N", 0.4872, 0.0185, 0.6551], ["O", 0.8926, 0.0784, 0.8325], ["O", 0.3411, 0.1853, 0.6504], ["O", 0.4104, 0.2526, 0.793], ["O", 0.5887, 0.1844, 0.8351], ["Ti", 0.2676, 0.8151, 0.8793], ["O", 0.9781, 0.5002, 0.9607], ["La", 0.8196, 0.951, 0.9309], ["O", 0.2791, 0.723, 0.795], ["O", 0.1758, 0.8392, 0.9642], ["N", 0.7944, 0.5614, 0.7501], ["O", 0.6399, 0.8095, 0.9636], ["O", 0.8498, 0.8929, 0.7703], ["Ti", 0.1793, 0.1945, 0.9396], ["O", 0.717, 0.5556, 0.8503], ["O", 0.6759, 0.3437, 0.6508], ["N", 0.0886, 0.5344, 0.7593], ["N", 0.424, 0.8458, 0.8502], ["O", 0.5953, 0.8873, 0.7921], ["O", 0.9073, 0.3776, 0.7191], ["O", 0.8416, 0.4175, 0.8016], ["La", 0.9416, 0.6497, 0.8235], ["O", 0.0983, 0.4467, 0.8294], ["O", 0.3361, 0.6596, 0.6507], ["Ti", 0.461, 0.755, 0.8186], ["N", 0.3852, 0.5482, 0.802], ["La", 0.0696, 0.0016, 0.8659], ["N", 0.1644, 0.3169, 0.7661], ["O", 0.0478, 0.1433, 0.9056], ["O", 0.2383, 0.2354, 0.8535], ["Ti", 0.1869, 0.7468, 0.7587], ["Ti", 0.9489, 0.8009, 0.7437], ["Ti", 0.3616, 0.3825, 0.7801], ["Ti", 0.0009, 0.118, 0.7546], ["O", 0.8508, 0.1717, 0.6514], ["Ti", 0.7981, 0.917, 0.8121], ["O", 0.651, 0.3183, 0.9641], ["N", 0.1786, 0.3373, 0.9593], ["O", 0.0093, 0.4958, 0.6502], ["La", 0.432, 0.6159, 0.9331], ["O", 0.6544, 0.9715, 0.7223], ["N", 0.5166, 0.4881, 0.9614], ["O", 0.8158, 0.6686, 0.6511], ["La", 0.9895, 0.6862, 0.9285], ["O", 0.9536, 0.389, 0.8848], ["O", 0.1904, 0.9158, 0.9078], ["O", 0.4373, 0.9577, 0.9051], ["N", 0.9795, 0.181, 0.7159], ["Ti", 0.7792, 0.1641, 0.7313], ["O", 0.7947, 0.7681, 0.7112], ["Ti", 0.1895, 0.5106, 0.7949], ["O", 0.4924, 0.4792, 0.7498], ["Ti", 0.678, 0.6837, 0.8696], ["La", 0.8364, 0.2627, 0.8429], ["O", 0.2224, 0.65, 0.8965], ["N", 0.8509, 0.1574, 0.7672], ["La", 0.5171, 0.1075, 0.7892], ["La", 0.2058, 0.0036, 0.6888], ["O", 0.153, 0.8253, 0.6536], ["Ti", 0.515, 0.3256, 0.6702], ["N", 0.3364, 0.1509, 0.9596], ["La", 0.4916, 0.3266, 0.8627], ["Ti", 0.0899, 0.3927, 0.7324], ["Ti", 0.8526, 0.4309, 0.761], ["La", 0.6102, 0.7559, 0.7477], ["O", 0.4832, 0.9947, 0.9637], ["O", 0.0683, 0.7578, 0.7202], ["O", 0.3458, 0.3105, 0.9133], ["Ti", 0.6776, 0.6822, 0.6776], ["O", 0.5042, 0.6553, 0.698], ["O", 0.6647, 0.817, 0.6523], ["O", 0.1739, 0.3424, 0.6517], ["O", 0.8222, 0.1452, 0.962], ["O", 0.9047, 0.8438, 0.8273], ["La", 0.1794, 0.3909, 0.8783], ["Ti", 0.5039, 0.3366, 0.9404], ["O", 0.059, 0.7927, 0.7774], ["O", 0.0238, 0.0169, 0.9625], ["Ti", 0.0007, 0.1787, 0.6716], ["O", 0.4399, 0.2447, 0.7064], ["N", 0.6638, 0.2679, 0.7478], ["Ti", 0.6056, 0.405, 0.7339], ["N", 0.4934, 0.4907, 0.6534], ["O", 0.6599, 0.4901, 0.6958], ["O", 0.8468, 0.6904, 0.9628], ["La", 0.4586, 0.8685, 0.6884], ["O", 0.4944, 0.5468, 0.879], ["Ti", 0.5684, 0.9396, 0.882], ["O", 0.8476, 0.7853, 0.8939], ["O", 0.1272, 0.8045, 0.8538], ["N", 0.0214, 0.0339, 0.656], ["La", 0.8035, 0.2952, 0.9272]]}, "definitions": "The barrier for holes is the channel's valence edge less the insulator's, and that for electrons is the insulator's conduction edge less the channel's. By our own rule, the glass's valence edge passes over one filled level for every 20 anions, which in oxides usually puts it 0.2 to 0.7 eV under the highest, and with nitrogen can put it further. Its conduction edge passes over up to as many empty levels that are spread over fewer than ten atoms.", "run_times": ["r²SCAN and HSE06 on the channel's crystal (8 atoms): 8 s on 16 vCPUs (Intel Xeon).", "melt, quench and vibrations of the glass with PET-MAD, 6 runs (100 atoms): 874 to 1,607 s each on 4 vCPUs (Intel Xeon).", "r²SCAN relaxation of the glass in the DFT code, 6 runs (100 atoms): 153 to 764 s each on 16 vCPUs (AMD EPYC, Intel Xeon).", "levels of the glass in the DFT code, once with HSE06 and twice with dielectric-dependent PBE0, 6 runs (100 atoms): 286 to 585 s each on 16 vCPUs (AMD EPYC, Intel Xeon).", "melt and quench of the insulator on the channel with PET-MAD, 10 runs (271 atoms): 593 to 1,262 s each on 16 vCPUs (AMD EPYC, Intel Xeon).", "r²SCAN relaxation of the stack in the DFT code, 10 runs (367 atoms): 201 to 1,029 s each on 16 vCPUs (AMD EPYC, Intel Xeon)."]}